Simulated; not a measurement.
{"formula": "CaAsO2Br", "space_group": "P2_1/m", "property": "refractive index and optical absorption", "method": {"name": "r²SCAN by independent particles, moved to HSE06's gap, without excitons, local fields, phonons or spin–orbit coupling", "program": "dft", "known_error": "In our tests on 54 crystals with direct gaps over 1.2 eV, it missed the refractive index measured below the gap by 3% on average, while Abbe numbers were about a quarter too high, and absorption near the edge was often only half the measured."}, "notes": ["Coordinates of k are in the reciprocal axes of the conventional cell.", "The remaining notes are on the crystal's structure and ground state.", "The gap in r²SCAN is typically 20 to 30% too narrow, by our tests."], "structure": {"cell": {"a": 6.791, "b": 4.048, "c": 7.107, "beta": 104.51}, "sites": [["Ca", "2e", 0.1865, 0.25, 0.4282], ["As", "2e", 0.1304, 0.25, 0.9097], ["O", "2e", 0.9566, 0.25, 0.0738], ["O", "2e", 0.9813, 0.25, 0.6669], ["Br", "2e", 0.5656, 0.25, 0.2986]], "relaxed_in": "r²SCAN", "starting_structure": "a calculated one from the Open Quantum Materials Database"}, "values": {"refractive_index_at_long_wavelengths": 1.93, "electronic_permittivity": 3.74, "refractive_index_at_589_nm": 1.98, "refractive_index_at_589_nm_by_polarisation": {"at 30° from a": 1.9, "at 16° from c": 1.98, "along b": 2.05}, "birefringence_at_long_wavelengths": 0.132, "birefringence_at_589_nm": 0.149, "abbe_number": 30, "onset_of_direct_absorption_at_1_per_μm_eV": 5.12, "onset_above_band_gap_eV": 0.58, "onset_of_direct_absorption_at_10_per_μm_eV": 5.25, "direct_absorption_at_589_nm_per_μm": 0, "efficiency_of_an_ideal_solar_cell_0.5_μm_thick_by_direct_absorption_percent": 0.0}, "ground_state": {"method": "r²SCAN", "program": "dft", "energy_above_hull_meV_per_atom": 29, "magnetic_order": "none"}, "notes_on_the_results": {"notes": ["Every transition is moved up by 0.81 eV, which makes the least direct gap 5.11 eV, as in HSE06. The band gap in HSE06 is 4.54 eV, and without phonons nothing is absorbed between the two.", "The transition across r²SCAN's least direct gap, at a point near k = (0.27, 0.34, 0.23), is weak: its Kane energy 2|p|²/m is 0.37 eV, as a mean over polarisations. The first transition at that point whose mean Kane energy is 1 eV or more lies 0.21 eV higher.", "Some polarisation reaches 1 per μm at 5.11 eV, and at 5.31 eV all of them do, a spread of 0.20 eV. The first polarisation lies at 18° from c and the last at 45° from a, 77° apart.", "Up to 12 eV, the mean ε₂, smoothed by 0.1 eV, has a peak of 5.8 at 7.0 eV.", "The onsets share the error of HSE06's gap. In our tests on crystals other than halides to which it gave 4 to 6 eV, HSE06 missed 14 measured band gaps by 0.4 eV on average, nearly always too narrow, and 28 edges of absorption by as much, either way."]}, "run_times": {"this_property": ["HSE06 single point with band energies (10 atoms, 45 k-points, bands at 11 k-points): 37 s on 16 vCPUs (Intel Xeon).", "r²SCAN single point with independent-particle optics (10 atoms, 80 k-points, 92 bands, k·p interpolation between the k-points): 28 s on 4 vCPUs (AMD EPYC).", "r²SCAN single point with independent-particle optics (10 atoms, 80 k-points, 1 k-point for the optics, 31 empty bands): 18 s on 4 vCPUs (Intel Xeon).", "Together these used 13 vCPU-minutes."]}}